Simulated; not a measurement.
{"step": "Ru(C2H5)Cp(CO)2* + O* → Ru(C2H5)(CO)2* + cyclo[CH(O)CHCHCHCH]*", "covered_by": "O*, 10 in the cell, or 5.9 a nm²", "abbreviations": {"Cp": "cyclopentadienyl, C5H5"}, "face": "Ru(10-15)", "about": "Part of a network of reactions for the thermal atomic layer deposition of Ru on itself. The slab was cut from the crystal at rev-vdW-DF2's lattice (a = 2.711, c = 4.276 Å), and is 7.2 Å thick, with its lowest 50% of atoms held. It has narrow (0001) terraces, between steps of both close-packed sorts. In rev-vdW-DF2's tests of this slab with Cl, CO and an adatom, a finer k-mesh than the energies' moved an energy of adsorption by up to 0.01 eV (0.6%), a wider cell (where the site was the same) by 0.01 eV (0.6%), and more held layers by 0.13 eV (7.0%), where the percentages are of those energies' mean size.", "method": "Plane-wave PAW DFT in our DFT code. rev-vdW-DF2 made the structures and vibrations, from starts that learned potentials proposed, and r²SCAN+rVV10, optB88-vdW and RPBE are single points on those structures. optB88-vdW is close kin to rev-vdW-DF2, so their agreement shows little. RPBE has no dispersion, so it binds large fragments too weakly, to the slab and to each other. A star marks what is adsorbed. Energies are electronic, with no zero-point energy unless they say so. PET-MAD ran with D3 dispersion. The slab is Ru100, with its lowest 50 atoms held, in a cell of 1.69 nm² by 25 Å, with a dipole correction. Its k-mesh is 2×2 shifted for structures and 2×2 shifted for energies, which are extrapolated from a Gaussian smearing of 0.2 eV. Each energy had a search for lower electronic states. rev-vdW-DF2's also tested for a magnet, and the other methods have spin only where it found one. In a bond or a structure the slab's atoms are marked (s) and the layer's (l), and z is from the slab's highest atom under the layer alone. Atoms count as bonded within 1.22 times the sum of their covalent radii plus 0.1 Å, and hollows of different stacking aren't told apart. Wavenumbers are with the slab held still, so by the reduced mass the stretch of a bond to one of its atoms is too low, by up to about half where that atom is much the lighter. The layer is held still too, so the stretch of a heavy atom's bond to one of its light atoms can be several times too low. The layer's copies are spectators, and whatever the equation names is added to them. Every structure has that same count, which stay whole on the slab but are arranged anew, and its energy is taken against the layer alone, as its own search arranged it, which needn't be the lowest way. What is added can squeeze the spectators into the rest of a small cell, which can cost more than on a wide face at this coverage. Only a metal atom that is added, bare or in a complex, may bond to spectators, and not if one of its ligands is their like. Any other bond to one counts as another species, and so as another step. Whether such a layer would form, or last at a process's temperature, isn't tested here. Each reactant and product is at its lowest found, in a cell of its own with the whole layer. But Ru(C2H5)Cp(CO)2* was sought by landing the free molecule, so a lower form may lie behind a barrier. A path may pass through such a form, and the values still count from the given one.", "the_layer_alone_in_rev-vdW-DF2": {"copies_by_their_bonds": {"O to 3 Ru": 8, "O to 2 Ru": 2}}, "search": "The learned potential PET-MAD began 32 scans, tried tops in 96 further arrangements of the spectators, and refined the lowest. Another search began from a low pose of Ru(C2H5)Cp(CO)2* that DFT had relaxed. DFT tried only the lowest few paths, and a lower one may exist. Moves between sites, of the spectators too, are taken to be faster than the step.", "known_errors": ["Against 15 barriers of small molecules on Ru, Rh, Ir and NiAl, derived from measurements (three are those of functionals that match molecular beams, one of them RPBE), the mean absolute error was 0.41 eV (46% of the mean size) in rev-vdW-DF2, 0.50 (55%) in r²SCAN+rVV10, 0.35 (39%) in optB88-vdW and 0.16 (18%) in RPBE. On average rev-vdW-DF2 put the 7 from the gas 0.56 eV (77%) too low, the 5 splittings on the surface 0.29 eV (31%) too low and the 3 recombinations 0.28 eV (22%) too high. In rev-vdW-DF2, 29 differences between them of over 0.2 eV (0.87 on average) were 58% off, and 86% had the right sign. So rev-vdW-DF2 missed our pass mark (0.2 eV and 25%, with differences under 50% off and 85% right in sign). RPBE met it. Trends between faces are barely tested. No measured case had a halogen, a precursor or a large ligand, or was on Mo or a silicide.", "In all 26 whole reactions that were checked against tabulated enthalpies (of metal halides, carbonyls and RuO₄), all four methods put the way from the gaseous precursor to the film too far uphill, by a mean 1.6 to 1.9 eV a molecule (47% to 57% of the mean size). Their spread doesn't show this error, and how it's shared among the steps is unknown.", "That check is of clean faces. Among spectators only two values were checked, water's binding among O on Ru and CO's barrier to burning among O on Rh (with 0.44 of a layer, against the measured 0.5), and the mean absolute error was 0.18 eV (20% of the mean size) in rev-vdW-DF2, 0.33 (37%) in r²SCAN+rVV10, 0.18 (21%) in optB88-vdW and 0.27 (30%) in RPBE. These are too few for a pass.", "A lower arrangement may exist. A fragment that is no step's reactant has seldom had such a start.", "Of 161 random states and tops on covered faces, a search twice as long from another seed found one lower by over 0.1 eV for 29 (18%), by 1.12 eV at most, and only a higher one for 25. It found one for 1 of the 2 that had none.", "In 14 random cases with no spin in the narrower cells, VASP's r²SCAN+rVV10 gave the saddles' heights over their two ends within 0.008 eV of this program's on average (1.0% of their mean size), and 0.04 eV at worst."], "outcome": "The top is a saddle that was converged on DFT's forces, with a negative curvature along its mode. DFT relaxations from its two sides gave the structures before and after it. Those could stop at 0.05 eV/Å, so either may be a shelf and no true minimum. It's the highest point of a path of several stages, not all of which DFT followed.", "top_above_the_reactants_eV": {"covered": {"r²SCAN+rVV10": 2.69, "optB88-vdW": 2.35, "RPBE": 2.11}}, "rates": {"about": "By transition-state theory, at kT/h over the highest in free energy of the top and the two sides, with no tunnelling, diffusion or count of equivalent paths. Where two fragments meet, a constant is per site, and is to be multiplied by both coverages. The adsorbate's atoms vibrate harmonically on a rigid slab, with imaginary modes and those under 50 cm⁻¹ raised to that, which understates the entropy of what is loosely bound. They leave out the layer's own vibrations and the entropy of its arrangements. The products apart have no energy here, so no rise to them is counted.", "°C": [200, 300, 400], "forward": {"rev-vdW-DF2_zero_point_change_to_the_top_eV": -0.04, "rev-vdW-DF2_prefactor_over_the_top_at_300_°C_per_s": "8.7e+12", "log10_rate_constant_per_s": {"rev-vdW-DF2": [-12.1, -7.7, -4.6], "r²SCAN+rVV10": [-15.3, -10.3, -6.8], "optB88-vdW": [-11.7, -7.3, -4.3], "RPBE": [-9.2, -5.3, -2.5], "range": [6.1, 5.0, 4.3], "range_without_RPBE": [3.6, 3.0, 2.5]}}}, "in_rev-vdW-DF2": {"apart": {"Ru(C2H5)Cp(CO)2*": "Ru to 5 Ru; C to 1 Ru (×3); C to 2 Ru (×2); O to 1 Ru (×2)", "O*": "O to 3 Ru"}, "along_the_path": {"before": {"eV_against_the_top_on_the_structures_mesh": -1.03, "parting_Ru1–C9_Å": 2.23, "forming_C15–O23_Å": 2.57, "bonded": "Ru to 5 Ru; C to 1 Ru (×3); C to 2 Ru (×2); O to 1 Ru (×2); O to 3 Ru"}, "top": {"eV_against_the_top_on_the_structures_mesh": 0.0, "parting_Ru1–C9_Å": 2.17, "forming_C15–O23_Å": 1.94, "bonded": "Ru to 5 Ru; C to 1 Ru (×2); C to 2 Ru; O to 1 Ru (×2); C to 3 Ru; O to 3 Ru"}, "after": {"eV_against_the_top_on_the_structures_mesh": -0.6, "parting_Ru1–C9_Å": 2.21, "forming_C15–O23_Å": 1.44, "bonded": "Ru to 5 Ru; C to 1 Ru (×2); C to 2 Ru; O to 1 Ru (×2); C to 3 Ru; O to 2 Ru"}}, "at_the_top": {"bonds_to_the_slab_Å": {"Ru1–Ru(s)": [2.73, 2.76, 2.78, 2.79, 2.89], "C11–Ru(s)": [2.23], "C13–Ru(s)": [2.23], "C19–Ru(s)": [2.11, 2.34], "O20–Ru(s)": [2.16], "C21–Ru(s)": [2.21, 2.28, 2.5], "O22–Ru(s)": [2.17], "O23–Ru(s)": [2.05, 2.07, 2.36]}, "own_bonds_Å": {"Ru1–C2": 2.26, "C2–C5": 1.51, "Ru1–C9": 2.17, "C9–C11": 1.48, "C11–C13": 1.44, "C13–C15": 1.47, "Ru1–C17": 2.32, "C9–C17": 1.45, "C15–C17": 1.48, "Ru1–C19": 1.97, "C19–O20": 1.23, "Ru1–C21": 1.95, "C21–O22": 1.23}, "bader_charge_e": -1.28, "bader_charges_e": {"Ru1": 0.55, "C2": -0.12, "C5": 0.03, "C9": -0.09, "C11": -0.12, "C13": -0.11, "C15": 0.11, "C17": -0.13, "C19": 0.52, "O20": -1.06, "C21": 0.49, "O22": -1.06, "O23": -0.81}, "work_function_eV": {"the_layer_alone": 5.87, "with_it": 5.68}, "wavenumbers_cm-1": "437i 71 98 110 119 128 132 149 159 185 194 238 257 276 285 303 312 319 330 363 365 390 412 414 431 466 474 534 579 586 714 732 737 802 809 841 897 930 935 946 960 988 1007 1014 1049 1060 1157 1221 1234 1243 1289 1326 1355 1365 1432 1437 1446 1484 1499 2922 2974 2990 3013 3054 3068 3075 3085 3095 3151", "to_the_nearest_spectators_Å": ["H4–O(l) 2.44", "H12–O(l) 2.46", "O22–O(l) 3.28"]}}, "notes": ["Some of the clean face's values are from a cell of another width.", "On the clean face, the saddle's mode hardly changes the reacting Ru–C or C–O distance, so it's mainly another motion, such as a turn, a slide or an approach to the slab."], "doubts": ["Some of these results are doubtful; see the notes after them."], "notes_on_the_results": {"doubts": ["Past the top the new bond has formed, but the products are still joined. DFT didn't follow the rest of the way, so the barrier may be too low.", "On the clean face, the new bond has already formed in the minimum before the top. DFT didn't follow the way there, so the barrier may be too low."]}, "run_times": ["a search for a fragment's layers with the learned potential PET-MAD (140 atoms): 4,876 s on 16 vCPUs (AMD EPYC).", "anneals by molecular dynamics, and relaxations with a learned potential, and not DFT (110 atoms): 48 s on one shared H100.", "relaxations with a learned potential, and not DFT (110 atoms): 1 s on one shared H100.", "rev-vdW-DF2 relaxation of a slab in our DFT code, 5 runs (110 atoms): 116 to 192 s each on 16 vCPUs (AMD EPYC, Intel Xeon).", "rev-vdW-DF2 single point on a slab in our DFT code, with a search for lower electronic states, 4 runs (110 to 133 atoms): 81 to 1,095 s each on 16 vCPUs (AMD EPYC, Intel Xeon).", "a search for a fragment's poses with the learned potential PET-MAD (122 atoms): 2,779 s on 16 vCPUs (AMD EPYC).", "a search for a step's saddles with the learned potential PET-MAD, 3 runs (123 to 133 atoms): 4,199 to 8,285 s each on 16 vCPUs (Intel Xeon).", "a search for a fragment's poses among spectators with the learned potential PET-MAD (132 atoms): 1,595 s on 16 vCPUs (AMD EPYC).", "rev-vdW-DF2 search for a saddle and its ends in our DFT code, with the learned potential PET-MAD choosing the steps, 2 runs (133 atoms): 2,791 to 15,533 s each on 16 vCPUs (Intel Xeon).", "r²SCAN+rVV10 single point on a slab in our DFT code, with a search for lower electronic states, 2 runs (110 to 133 atoms): 335 to 1,368 s each on 16 vCPUs (AMD EPYC, Intel Xeon).", "optB88-vdW single point on a slab in our DFT code, with a search for lower electronic states, 2 runs (110 to 133 atoms): 96 to 99 s each on 16 vCPUs (AMD EPYC).", "RPBE single point on a slab in our DFT code, with a search for lower electronic states, 2 runs (110 to 133 atoms): 61 to 74 s each on 16 vCPUs (AMD EPYC).", "rev-vdW-DF2 force constants of an adsorbate by finite differences in our DFT code, 4 runs (133 atoms): 3,794 to 6,964 s each on 16 vCPUs (Intel Xeon)."]}